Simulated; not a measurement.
{"formula": "Sb2O2BrCl", "space_group": "P4mm", "property": "spin–orbit splittings at the band edges", "method": {"name": "r²SCAN with spin–orbit coupling", "program": "dft", "known_error": "In our tests on 11 semiconductors with no atom heavier than tellurium, r²SCAN's split-off energies were typically 5% under the measured ones (in Carrier and Wei, arXiv:cond-mat/0403409), while its gaps are usually too narrow, and its spin splittings have had only one test against measurement (Sakano et al., arXiv:1205.3005)."}, "notes": ["The bands, and so the gap, were made self-consistent with spin–orbit coupling, with no atom moved.", "Coordinates of k are in the reciprocal axes of the conventional cell.", "The remaining notes are on the crystal's structure and ground state.", "The gap in r²SCAN+rVV10 is typically 20 to 30% too narrow, by our tests."], "values": {"r²SCAN_gap_without_the_coupling_eV": 1.95, "r²SCAN_gap_with_the_coupling_eV": 1.88, "valence_top_at": "near k = (0.39, 0, 0.5)", "conduction_bottom_at": "Z", "valence_spin_splitting_meV": 45, "conduction_spin_splitting_meV": 0, "conduction_spin_splitting_coefficient_α_eV_Å": 0.07}, "structure": {"cell": {"a": 3.783, "c": 7.855}, "sites": [["Sb", "1a", 0, 0, 0], ["Sb", "1b", 0.5, 0.5, 0.3089], ["O", "2c", 0.5, 0, 0.1543], ["Br", "1a", 0, 0, 0.5069], ["Cl", "1b", 0.5, 0.5, 0.83]], "relaxed_in": "r²SCAN+rVV10", "starting_structure": "a calculated one from the Open Quantum Materials Database"}, "ground_state": {"method": "r²SCAN+rVV10", "program": "dft", "energy_above_hull_meV_per_atom": 31, "magnetic_order": "none"}, "notes_on_the_results": {"notes": ["Without the coupling, neither edge is a threefold level that lies clear of the other bands, so no split-off energy is given.", "Spins at the valence edge: the band's two branches lie 45 meV apart. The edge lies 0.179 Å⁻¹ from R, where time reversal makes them meet, and 148 meV higher than the band there. That is more than the splitting, so the edge has been moved by something else, and no linear coefficient describes it. Close to R the band's branches part by 2αk, with α of 0.27 eV Å along [1 0 0], 0.06 along [0 1 0], and next to nothing at right angles to both, which doesn't count as the edge's.", "Spins at the conduction edge: the band's two branches lie within 1 meV of each other. Near Z they part by 2αk, with a linear coefficient α of 0.07 eV Å across [0 0 1] and next to nothing along it. The spins circle round the point at right angles to k, in Rashba's pattern. Their component along any one axis makes up at most 50% of their squared length, with each direction of k weighted by its splitting squared. Rashba's pattern makes up 100% of the spins' squared length, with the same weights."]}, "run_times": {"this_property": ["r²SCAN single point, 2 runs (6 atoms): 6 s (72 k-points) and 10 s (384 k-points) on 4 vCPUs (Intel Xeon).", "r²SCAN single point with band energies, 3 runs (6 atoms, 72 k-points): from 7 s (bands at 10 k-points) to 15 s (bands at 80 k-points) on 4 vCPUs (Intel Xeon), summing to 31 s.", "r²SCAN+SOC single point with band energies (6 atoms, 72 k-points, with a search for the band edges over many further k-points): 15 s on 16 vCPUs (Intel Xeon).", "Together these used 7.1 vCPU-minutes."]}}